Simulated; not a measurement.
{"fragment": "MoO2Cl2", "formula": "MoO2Cl2", "face": "β-Mo₂N(001)", "about": "Part of a network of reactions for the thermal atomic layer deposition of Mo2N on itself. The slab was cut from the crystal at rev-vdW-DF2's lattice (a = 4.244, c = 7.987 Å), and is 10.3 Å thick, with its lowest 67% of atoms held and Mo and N outermost. In rev-vdW-DF2 it had the lowest surface energy of 12 endings with the film's own formula, of 8 low-index faces that aren't polar, each in its smallest cell. In rev-vdW-DF2's tests of this slab with Cl, CO and an adatom, a finer k-mesh than the energies' moved an energy of adsorption by up to 0.03 eV (1.3%), a wider cell (where the site was the same) by 0.01 eV (0.4%), and more held layers by 0.01 eV (0.6%), where the percentages are of those energies' mean size. In rev-vdW-DF2 3.5% of the bulk crystal's phonon modes are imaginary, down to 125i cm⁻¹, so it may distort, though this slab didn't. By that functional's static energies this ending would take up more N wherever the film is stable, so a lone fragment here binds to a face that would probably be partly covered. Vibrations are taken on a rigid slab, so by the reduced mass the stretch of a bond to one of its N, other than H's, can be a quarter or more too low. The film is taken to be this form of the crystal, though it may grow in another, or be amorphous.", "method": "Plane-wave PAW DFT. rev-vdW-DF2 made the structures and vibrations, from starts that learned potentials proposed, and r²SCAN+rVV10, optB88-vdW and RPBE are single points on those structures. optB88-vdW is close kin to rev-vdW-DF2, so their agreement shows little, and RPBE has no dispersion, so it binds large fragments too weakly. A star marks what is adsorbed. Each fragment is alone in its cell on a clean face, where a film that grows is crowded and rough. Energies are electronic, with no zero-point energy unless they say so. The slab is Mo72N36, with its lowest 72 atoms held, in a cell of 1.08 nm² by 25 Å, with a dipole correction. Its k-mesh is 2×2 shifted for structures and 3×3 shifted for energies, which are extrapolated from a Gaussian smearing of 0.2 eV. Each energy had a search for lower electronic states. rev-vdW-DF2's also tested for a magnet, and the other methods have spin only where it found one. Free molecules and solids were relaxed in rev-vdW-DF2 too, in cells and meshes of their own, and each method has one cutoff for them and the slab. Atoms count as bonded within 1.22 times the sum of their covalent radii plus 0.1 Å, and hollows of different stacking aren't told apart. Wavenumbers are with the slab held still, so by the reduced mass the stretch of a bond to one of its atoms is too low, by up to about half where that atom is much the lighter.", "search": "The learned potential PET-MAD relaxed 112 starts, which were made by bringing the free molecule down onto the face, and as that could put its centre on the slab, 72 more that were docked. It then tried 96 changes to the lowest. Another learned potential relaxed 144 more starts. DFT relaxed 3 of the proposed structures. Its state came from none of those searches' starts, but from a second search or a saddle's descent.", "known_errors": ["Against 9 binding energies of H, O and small molecules on Ru, Rh and Ir, derived from measurements, the mean absolute error was 0.33 eV (29% of the mean size) in rev-vdW-DF2, 0.49 (43%) in r²SCAN+rVV10, 0.33 (29%) in optB88-vdW and 0.29 (25%) in RPBE. In rev-vdW-DF2, all of them were too strong. RPBE's error is mostly that of NH₃ and two alkanes, which it binds too weakly or not at all. In rev-vdW-DF2, 7 differences between them of over 0.2 eV (0.61 on average) were 25% off, and 100% had the right sign. So rev-vdW-DF2 missed our pass mark (0.2 eV and 25%, with differences under 50% off and 85% right in sign). Trends between faces are barely tested. No measured case had a halogen, a precursor or a large ligand, or was on Mo or a compound.", "In all 26 whole reactions that were checked against tabulated enthalpies (of metal halides, carbonyls and RuO₄), all four methods put the way from the gaseous precursor to the film too far uphill, by a mean 1.6 to 1.9 eV a molecule (47% to 57% of the mean size). Their spread doesn't show this error, and how it's shared among the steps is unknown.", "A random 75 early fragments were searched again, about three times as hard and from another seed. In rev-vdW-DF2 that found a state over 0.1 eV lower (3% of a mean formation energy) in 6 of them, by at most 0.8 eV. The larger ones among them had had about 50 to 65 starts on PET-MAD, where later ones have 112."], "first_starts_that_became_something_else_on_PET-MAD": {"MoO2Cl* + Cl*": 72}, "adsorption_energy_eV": {"reaction": "MoO2Cl2(g) → MoO2Cl2*", "rev-vdW-DF2": -5.44, "r²SCAN+rVV10": -6.04, "optB88-vdW": -5.46, "RPBE": -3.59, "range": "2.45 eV, 48% of their mean size (0.60 eV without RPBE)", "signs": "agree"}, "formation_energy_eV": {"reaction": "Mo(solid) + 2 HCl(g) + 2 H2O(g) → MoO2Cl2* + 3 H2(g)", "rev-vdW-DF2": -5.95, "r²SCAN+rVV10": -6.36, "optB88-vdW": -6.3, "RPBE": -4.33, "range": "2.03 eV, 35% of their mean size (0.41 eV without RPBE)", "signs": "agree"}, "desorption": {"about": "Whole, by detailed balance with an ideal gas, assuming that every collision sticks with no barrier, on 15 sites a nm². It may react sooner. The adsorbate's atoms vibrate harmonically on a rigid slab, with imaginary modes and those under 50 cm⁻¹ raised to that, which understates the entropy of what is loosely bound.", "°C": [200, 300, 400], "rev-vdW-DF2_zero_point_change_on_adsorbing_eV": 0.03, "free_energy_of_adsorption_at_10_Pa_eV": {"rev-vdW-DF2": [-3.93, -3.63, -3.33], "r²SCAN+rVV10": [-4.54, -4.23, -3.93], "optB88-vdW": [-3.95, -3.65, -3.35], "RPBE": [-2.08, -1.78, -1.48]}, "log10_rate_constant_per_s": {"rev-vdW-DF2": [-38.1, -28.2, -21.3], "r²SCAN+rVV10": [-44.6, -33.5, -25.8], "optB88-vdW": [-38.3, -28.4, -21.4], "RPBE": [-18.4, -11.9, -7.4], "range": [26.2, 21.6, 18.4], "range_without_RPBE": [6.5, 5.3, 4.5]}}, "in_rev-vdW-DF2": {"bonded": "Mo to 4 Mo; Cl to 1 Mo (×2); O to 1 Mo (×2)", "bonds_to_the_slab_Å": {"Mo1–Mo(s)": [2.71, 2.76, 2.89, 2.97], "Cl2–Mo(s)": [2.47], "Cl3–Mo(s)": [2.47], "O4–Mo(s)": [1.98], "O5–Mo(s)": [1.99]}, "own_bonds_Å": {"Mo1–Cl2": 2.52, "Mo1–Cl3": 2.52, "Mo1–O4": 1.85, "Mo1–O5": 1.83}, "bader_charge_e": -1.57, "bader_charges_e": {"Mo1": 1.46, "Cl2": -0.57, "Cl3": -0.58, "O4": -0.95, "O5": -0.93}, "work_function_eV": {"clean": 4.15, "with_it": 4.7}, "d_band_centre_of_the_bonded_atoms_when_clean_eV": -0.3, "largest_move_of_a_slab_atom_Å": 0.14, "wavenumbers_cm-1": "97 104 126 158 178 197 215 246 263 290 323 413 464 671 697", "poses_and_their_eV_above_it_on_the_structures_mesh": [["Mo to 4 Mo; Cl to 1 Mo (×2); O to 1 Mo (×2)", 0.0], ["Mo to 4 Mo; Cl to 1 Mo (×2); O to 1 Mo (×2)", 0.64]], "structure_Å": "Mo1 0.00 0.00 1.72; Cl2 1.68 1.81 2.22; Cl3 -1.64 1.84 2.24; O4 1.40 -1.20 1.82; O5 -1.38 -1.20 1.75; Mo(s) 1.52 1.64 -0.24; Mo(s) -1.46 -1.29 -0.24; Mo(s) -1.40 1.64 -0.20; Mo(s) 1.49 -1.27 -0.16"}, "run_times": ["a search for a fragment's poses with the learned potential PET-MAD (113 atoms): 1,680 s on 16 vCPUs (Intel Xeon).", "relaxations with a learned potential, and not DFT (113 atoms): 37 s on one shared H100.", "rev-vdW-DF2 relaxation of a slab, 4 runs (108 to 113 atoms): 56 to 190 s each on 16 vCPUs (AMD EPYC).", "rev-vdW-DF2 single point on a slab, with a search for lower electronic states, 3 runs (108 to 113 atoms): 35 to 692 s each on 16 vCPUs (AMD EPYC, Intel Xeon).", "r²SCAN+rVV10 single point on a slab, with a search for lower electronic states, 2 runs (108 to 113 atoms): 240 to 332 s each on 16 vCPUs (AMD EPYC, Intel Xeon).", "optB88-vdW single point on a slab, with a search for lower electronic states, 2 runs (108 to 113 atoms): 62 to 247 s each on 16 vCPUs (AMD EPYC, Intel Xeon).", "RPBE single point on a slab, with a search for lower electronic states, 2 runs (108 to 113 atoms): 54 to 180 s each on 16 vCPUs (AMD EPYC, Intel Xeon).", "rev-vdW-DF2 force constants of an adsorbate by finite differences in the DFT code (113 atoms): 595 s on 16 vCPUs (AMD EPYC)."]}